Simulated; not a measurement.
{"formula": "PuOCl", "space_group": "R-3m", "property": "refractive index and optical absorption", "method": {"name": "r²SCAN+rVV10 by independent particles, moved to HSE06's gap, without excitons, local fields, phonons or spin–orbit coupling", "program": "dft", "known_error": "In our test on PbTe, whose gap spin–orbit coupling nearly closes, this method falsely made it a solar cell of 28% efficiency."}, "notes": ["Spin–orbit coupling, which is left out, splits a partly filled f shell, and may change the gap and this spectrum markedly.", "The onsets share the error of HSE06's gap. We have no test on such magnets, and in our tests on four magnetic dioxides of actinides HSE06 missed the measured gap by 0.3 eV on average.", "Coordinates of k are in the reciprocal axes of the conventional cell.", "The remaining notes are on the crystal's structure and ground state.", "A partly filled 5f shell has several states in r²SCAN, and a calculation can end in one that is up to 0.1 eV per atom above the lowest, with another gap and another ranking of the magnetic orders.", "r²SCAN puts the filled 5f levels of plutonium too high and the empty ones too low, so the real gap may be much wider than r²SCAN's, as it was by 1.5 to 2 eV in our tests of three dioxides.", "With spin–orbit coupling a gap in r²SCAN+rVV10 is usually too narrow, so it needn't be nearer the real one than the gap without.", "r²SCAN+rVV10 can choose the wrong magnetic order, or give one to a crystal that really has none."], "caution": "Some of these results are doubtful; see the notes after them.", "values": {"refractive_index_at_long_wavelengths": 2.03, "electronic_permittivity": 4.13, "refractive_index_at_589_nm": 2.12, "refractive_index_at_589_nm_by_polarisation": {"across c": 2.2, "along c": 1.97}, "birefringence_at_long_wavelengths": 0.161, "birefringence_at_589_nm": 0.247, "abbe_number": 11, "onset_of_direct_absorption_at_1_per_μm_eV": 3.04, "onset_above_band_gap_eV": 0.05, "onset_of_direct_absorption_at_10_per_μm_eV": 3.04, "direct_absorption_at_589_nm_per_μm": 0, "efficiency_of_an_ideal_solar_cell_0.5_μm_thick_by_direct_absorption_percent": 4.1}, "structure": {"cell": {"a": 3.93, "c": 28.074}, "sites": [["Pu", "6c", 0, 0, 0.2195], ["O", "6c", 0, 0, 0.1363], ["Cl", "6c", 0, 0, 0.385]], "relaxed_in": "r²SCAN+rVV10", "starting_structure": "a calculated one from the Alexandria database"}, "ground_state": {"method": "r²SCAN+rVV10", "program": "dft", "energy_above_hull_meV_per_atom": 63, "magnetic_order": "antiferromagnetic"}, "notes_on_the_results": {"notes": ["Spin–orbit coupling takes much of r²SCAN+rVV10's gap, so this spectrum, which lacks it, may be far from the real one.", "Every transition is moved up by 2.32 eV, which makes the least direct gap 3.04 eV, as in HSE06. The band gap in HSE06 is 2.99 eV, and without phonons nothing is absorbed between the two.", "The transition across r²SCAN+rVV10's least direct gap, at a point near k = (0.37, 0.26, 0.4), is weak: its Kane energy 2|p|²/m is 0.04 eV, as a mean over polarisations (0.06 across c and 0.00 along c). No transition at that point up to 3.0 eV higher has a mean Kane energy of 1 eV. But absorption is strong just above that gap, so the transition across the least direct gap doesn't describe the edge.", "Some polarisation reaches 1 per μm at 3.04 eV, and at 3.40 eV all of them do, a spread of 0.37 eV. By axis, it is first reached at 3.04 eV across c and 3.21 eV along c.", "Up to 10 eV, the mean ε₂, smoothed by 0.1 eV, has 6 peaks, of which the lowest in energy and the most prominent are 2.2 at 3.5 eV, 1.7 at 4.6 eV, 1.9 at 6.8 eV and 4.3 at 9.8 eV.", "Sunlight (AM1.5G) offers 1.9 mA/cm² above the band gap of 2.99 eV, of which a film 500 nm thick on a mirror, with no reflection at its front, absorbs 1.7. With only the radiative loss of a perfect absorber with that gap, a film's efficiency would be 4.1%. That is as uncertain as the absorption near the edge.", "The shift exceeds the gap that it corrects, so the strength of the absorption near the edge is uncertain. Where that absorption is strong, the index is uncertain too, even at long wavelengths. In a magnet one shift for all transitions is crude, and those within an ion's own shell, which colour many such crystals, are missing. Its magnetic order, with its orbitals, has less symmetry than the given structure, and so adds to any difference between polarisations. Domains, or warmth, would average that part out. Local fields would lower the index and the absorption most for light polarised perpendicular to its layers. In our tests on four layered semiconductors, that index less the one within the layers was 0.2 to 0.6 too high, so a large birefringence may be half the real one, and a small one many times too small or of the wrong sign. With Pu, spin–orbit coupling could lower the edge by anything from almost nothing to about 1.2 eV, and no value from this spectrum is corrected for that. If p, d or f levels of Pu form a band edge, spin–orbit coupling mixes them, which can brighten a weak or forbidden transition, though not one that parity forbids, and can shrink the spread between polarisations. r²SCAN+rVV10 misplaces the f levels of Pu, so the transitions from or to them are unreliable.", "The order of its spins splits polarisations that the given structure makes alike, so the spread of the onsets is unsure, and the birefringence may owe something to that order.", "The remaining notes are on the crystal's structure and ground state.", "The crystal lies 63 meV per atom above another structure of this formula, a measured one (COD 9009179) in space group P4/nmm.", "The ground state's moments on plutonium are the spins alone, without the orbital moments that spin–orbit coupling brings. The real moments on plutonium, and their order, may be quite different, or they may vanish.", "A distortion to a lower symmetry strains the crystal by up to 0.3% and shifts atoms by up to 0.02 Å, which is averaged out in the structure that is given."]}, "run_times": {"this_property": ["HSE06 single point with band energies, 2 runs (6 atoms, 64 k-points, bands at 5 k-points, spin-polarised): 3.1 to 7.9 min each on 16 vCPUs (Intel Xeon).", "PBEsol+U single point, 2 runs (6 atoms, 30 k-points, spin-polarised): 15 to 21 s each on 4 vCPUs.", "PBEsol+U search for the lowest filling of the orbitals (6 atoms, 30 k-points, spin-polarised, light settings): 31 s on 4 vCPUs (AMD EPYC).", "r²SCAN+rVV10 single point with independent-particle optics, 2 runs (6 atoms, 288 k-points, spin-polarised): 4.0 min (1 k-point for the optics, 34 empty bands) and 4.5 min (49 empty bands, k·p interpolation between the k-points) on 16 vCPUs (Intel Xeon).", "Together these used 5.3 vCPU-hours."]}}